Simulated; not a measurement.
{"formula": "Cs4Y3USe8", "space_group": "R-3m", "property": "Bader charges", "method": {"name": "r²SCAN+rVV10, with Bader's analysis of the density", "program": "our DFT code", "known_error": "In our tests on over 100 crystals, our DFT code's and VASP's mean charges of an element differed by 0.01 e in the median, and by about 0.3 e at most, in perchlorates, where our DFT code's match a calculation with all the electrons."}, "notes": ["A Bader charge is not an oxidation state: in a salt it's usually smaller, and in an alloy it also counts how the atoms share the space.", "Our own script averages the atoms' charges, and gives any maximum of the density on a bond between two like atoms of a non-metal or metalloid to those atoms.", "The values leave out spin–orbit coupling.", "The remaining notes are on the crystal's structure and ground state.", "A partly filled 5f shell has several states in r²SCAN, and a calculation can end in one that is up to 0.1 eV per atom above the lowest, with another gap and another ranking of the magnetic orders.", "The ground state's moments on uranium are the spins alone, without the orbital moments that spin–orbit coupling brings. The real moments on uranium, and their order, may be quite different, or they may vanish.", "r²SCAN puts the filled 5f levels of uranium too high and the empty ones too low, so the real gap may be much wider than r²SCAN's.", "r²SCAN+rVV10 can choose the wrong magnetic order, or give one to a crystal that really has none."], "caution": "The crystal's structure or ground state is in some doubt; see the notes after the results.", "structure": {"cell": {"a": 8.49, "c": 24.981}, "sites": [["Cs", "3a", 0, 0, 0], ["Cs", "9e", 0.5, 0, 0], ["Y", "9d", 0.5, 0, 0.5], ["U", "3b", 0, 0, 0.5], ["Se", "6c", 0, 0, 0.2288], ["Se", "18h", 0.1636, 0.8364, 0.1038]], "relaxed_in": "r²SCAN+rVV10", "starting_structure": "a calculated one from the Alexandria database"}, "values": {"mean_charges_e": {"Cs": 0.77, "Y": 1.97, "U": 1.86, "Se": -1.36}, "mean_basin_volumes_Å3": {"Cs": 37.0, "Y": 15.6, "U": 22.7, "Se": 37.8}}, "ground_state": {"method": "r²SCAN+rVV10", "program": "our DFT code", "energy_above_hull_meV_per_atom": 6, "magnetic_order": "ferromagnetic", "kind_of_order_is_decided_in_this_method": false}, "notes_on_the_results": {"notes": ["The remaining notes are on the crystal's structure and ground state.", "The magnetic order is undecided, since the lowest states are too close to rank with confidence."]}, "run_times": {"this_property": ["Our DFT code, r²SCAN+rVV10 single point with Bader charges (16 atoms, 8×8×8 k-mesh, spin-polarised): 6.1 min on 16 vCPUs (Intel Xeon)."]}}